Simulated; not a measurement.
{"formula": "SiO2", "space_group": "Cmcm", "property": "effective masses", "method": {"name": "r²SCAN without spin–orbit coupling or phonons, as the bare bands' conductivity masses, averaged over each edge's carriers at 300 K", "program": "The DFT code and BoltzTraP2 26.3.1", "known_error": "In our tests against HSE06 with spin–orbit coupling, r²SCAN's mean masses were 8% off for the electrons of 12 semiconductors and 13% off for the holes of nine, which were mostly too light."}, "notes": ["A carrier's mass is the harmonic mean over directions.", "The distance to the next band is the least at one k-point, among the states within 0.1 eV of the edge.", "Values are capped at 50 mₑ. A heavier mass is only rough, and the interpolation's noise can make it far too light.", "Coordinates of k are in the reciprocal axes of the conventional cell.", "The remaining notes are on the crystal's structure and ground state.", "The gap in r²SCAN is typically 20 to 30% too narrow, by our tests."], "caution": "The crystal's structure or ground state is in some doubt; see the notes after the results.", "values": {"electron_mass_mₑ": 0.64, "electron_masses_by_direction_mₑ": {"along c": 0.59, "along b": 0.66, "along a": 0.68}, "electron_density_of_states_mass_mₑ": 0.64, "effective_density_of_conduction_states_at_300_K_per_cm3": 1.3e+19, "conduction_bottom_at": "Γ", "distance_to_the_next_conduction_band_eV": 1.0, "hole_mass_mₑ": 2.0, "hole_masses_by_direction_mₑ": {"along c": 1.0, "along b": 1.9, "along a": "over 50"}, "hole_density_of_states_mass_mₑ": 3.5, "effective_density_of_valence_states_at_300_K_per_cm3": 1.6e+20, "valence_top_at": "zone-boundary point k = (0, 1, 0)", "distance_to_the_next_valence_band_eV": 0.0}, "measured": ["Measured on SiO2 (amorphous): electron mass 0.5 m_e (film, tunnelling effective mass, thermally grown thin oxide, Fowler-Nordheim tunnelling)."], "structure": {"cell": {"a": 14.033, "b": 17.789, "c": 5.235}, "sites": [["Si", "4c", 0, 0.1221, 0.25], ["Si", "4c", 0, 0.7731, 0.25], ["Si", "8g", 0.2044, 0.0483, 0.25], ["Si", "8g", 0.2063, 0.7108, 0.25], ["O", "8d", 0.25, 0.25, 0], ["O", "8e", 0.2296, 0, 0], ["O", "8f", 0, 0.1743, 0.5002], ["O", "8g", 0.0923, 0.7197, 0.25], ["O", "8g", 0.0925, 0.0689, 0.25], ["O", "8g", 0.2312, 0.6229, 0.25]], "relaxed_in": "r²SCAN", "starting_structure": "a calculated one from the Materials Project"}, "ground_state": {"method": "r²SCAN", "program": "dft", "energy_above_hull_meV_per_atom": 20, "magnetic_order": "none"}, "notes_on_the_results": {"notes": ["The valence band comes within 0.02 eV of its top at Γ too.", "Holes, whose edge lies at the zone-boundary point k = (0, 1, 0): 1.01 mₑ along c, 1.91 along b and 160 along a, with a harmonic mean of 1.98. Their band comes within 0.02 eV of that edge at Γ, where the gap counts as direct. Their density-of-states mass, with all bands and valleys, is 3.50 mₑ. At the edge's own wavevector, the next band lies 0.11 eV lower. Among the states within 0.1 eV of the edge, that vertical distance falls to zero.", "The remaining notes are on the crystal's structure and ground state.", "The crystal lies 20 meV per atom above another structure of this formula, a measured one (COD 9005017) in space group P3_221."]}, "run_times": {"this_property": ["r²SCAN single point with band energies, 5 runs (36 atoms, 16 k-points): from 12 s (bands at 24 k-points) to 51 s (bands at 320 k-points) on 16 vCPUs (AMD EPYC), summing to 2.7 min.", "BoltzTraP2, band interpolation and Boltzmann transport (36 atoms, 9 bands, 255 irreducible k-points): 4 s on 4 vCPUs (AMD EPYC).", "Together these used 43 vCPU-minutes."]}}